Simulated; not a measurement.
{"formula": "InTiF4", "space_group": "C2/c", "property": "magnetic ordering temperature, exchange couplings and magnons", "method": {"name": "r²SCAN+U (U = 1.4 eV on Ti) fit to collinear orders' energies, with a classical Monte Carlo", "program": "The DFT code and UppASD 6.0.2", "known_error": "On oxides and fluorides with a U it was mostly too low, and came within a quarter of the measured ordering temperature for 7 of 9 in our first test but only 1 of 11 in a second, where it gave 0.1 to 2 times the measured one, and it was far too high for a ferromagnetic iodide."}, "notes": ["These values belong to the calculated collinear order, which may well not be the real one, and another order would have others.", "The couplings are from the energies of collinear orders, with the relaxed crystal held. 16 runs were made, in cells of up to 24 atoms. The k-meshes have 24 to 48 points.", "The Curie–Weiss temperature is much rougher than an ordering temperature, and can have the wrong sign where couplings compete.", "A coupling's neighbours are the number of such pairs that an atom of its first site has, on average.", "With the same couplings, quantum spins S would have mean-field and Curie–Weiss temperatures (S + 1)/S times as large as these classical ones.", "With a U the couplings and magnons may still be too strong. Classical spins order too low, which can hide that in the temperature.", "The remaining notes are on the crystal's structure and ground state.", "In our tests on five chlorides and bromides, the gap in r²SCAN with a U was up to 1.5 eV too narrow. We have tested no fluoride, whose gap may be several eV too narrow.", "r²SCAN+U can choose the wrong magnetic order, or give one to a crystal that really has none.", "A U can give moments to a compound with one d electron that really has none, as it does the metal SrVO₃, and VO₂, whose ions really pair."], "caution": "Some of these results are doubtful; see the notes after them.", "structure": {"cell": {"a": 13.225, "b": 5.167, "c": 5.621, "beta": 107.71}, "sites": [["In", "4e", 0, 0.2304, 0.25], ["Ti", "4c", 0.25, 0.25, 0], ["F", "8f", 0.1102, 0.3936, 0.9392], ["F", "8f", 0.207, 0.0546, 0.6734]], "relaxed_in": "r²SCAN+U (U = 1.4 eV on Ti)", "starting_structure": "a calculated one from the Open Quantum Materials Database"}, "values": {"curie_temperature_K": 2.8, "mean_field_temperature_K": 5.7, "curie_weiss_temperature_K": 5.7, "model_keeps_the_order": true, "magnon_bandwidth_meV": 5.3, "mean_spins_with_what_they_induce_μB": {"Ti": 1.0}, "chief_couplings": [{"pair": "Ti–Ti", "distance_Å": 3.82, "neighbours": 4, "J_meV": 0.33}, {"pair": "Ti–Ti", "distance_Å": 5.17, "neighbours": 2, "J_meV": 0.01}, {"pair": "Ti–Ti", "distance_Å": 7.64, "neighbours": 2, "J_meV": 0.08}]}, "ground_state": {"method": "r²SCAN+U", "program": "dft", "energy_above_hull_meV_per_atom": 0, "magnetic_order": "ferromagnetic", "kind_of_order_is_decided_in_this_method": false}, "notes_on_the_results": {"notes": ["They are fitted to E = −Σ J e·e over pairs of unit vectors, so a positive J favours parallel spins. There are 7 couplings, out to 7.6 Å, which take in those of longer bonds. Of the couplings, 4 are too small to tell from none, and taken as none. The fit has no separate term for one bond within that reach, at 7.64 Å, so its coupling is either missing or taken in by others. The fit misses the energies by 0.00 meV per spin, where those energies span 1.3 meV per spin.", "All of one atom's couplings add up to: Ti +1.49 meV.", "In the model this order is stable against every small turn, so no spiral, canting or other order lies lower.", "In one direction its order has next to no stiffness, since its layers or chains are hardly coupled or since couplings cancel, and a lone layer or chain of such spins never quite orders. So the Monte Carlo's figure is only an estimate: the temperature at which the order spreads across the finite sample that was simulated, or across one of its layers. Whether and where the real crystal orders would depend on its anisotropy and on quantum fluctuations, which are left out.", "The magnons are from linear spin-wave theory without anisotropy, and some spins twist almost freely, at least in one direction, so no stiffness is given for the long waves.", "The remaining notes are on the crystal's structure and ground state.", "The magnetic order is undecided, since the lowest states are too close to rank with confidence."]}, "run_times": {"this_property": ["r²SCAN+U single point, 11 runs (24 atoms, spin-polarised): from 8 s to 21 s (both of those: 36 k-points) on 16 vCPUs, summing to 2.1 min.", "r²SCAN+U single point, 5 runs (spin-polarised): from 9 s (12 atoms, 48 k-points) to 20 s (24 atoms, 24 k-points) on 4 vCPUs (AMD EPYC), summing to 82 s.", "UppASD, classical Heisenberg Monte Carlo temperature scan with the model's ground state and spin waves (2 spins and 8 couplings per cell, supercells of some thousands of spins): 23 s on 16 vCPUs (AMD EPYC).", "Together these used 46 vCPU-minutes."]}}